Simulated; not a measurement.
{"formula": "ZrCr2", "space_group": "Fd-3m", "property": "relaxed structure and ground state", "method": {"name": "BLYP", "program": "dft", "in_general": "The crystal is relaxed with density functional theory in a plane-wave PAW code, using BLYP, a GGA functional, with spin. DFT starts from a learned potential's guess (PET-MAD or PET-OMat) where that lies near the starting structure, and from the starting structure too where the guess goes far. A few collinear magnetic orders are tried wherever a moment survives, and the relaxation keeps the starting symmetry unless such an order lowers it. All this is at 0 K, for perfectly ordered crystals, without zero-point energy, spin–orbit coupling, a Hubbard U or long-range dispersion forces."}, "structure": {"origin_choice": 2, "cell": {"a": 7.209}, "sites": [["Zr", "8a", 0.125, 0.125, 0.125], ["Cr", "16d", 0.5, 0.5, 0.5]], "relaxed_in": "BLYP", "starting_structure": "a measured one from the Crystallography Open Database", "before_relaxation": {"space_group": "Fd-3m", "origin_choice": 2, "cell": {"a": 7.215}, "sites": [["Zr", "8a", 0.125, 0.125, 0.125], ["Cr", "16d", 0.5, 0.5, 0.5]]}}, "values": {"volume_Å3_per_atom": 15.61, "density_g_per_cm3": 6.92, "formation_energy_eV_per_atom": -0.042, "band_gap_eV": 0.0, "magnetic_order": "none"}, "measured": ["Measured at an unlisted temperature: a = 7.215 Å (Doklady Akademii Nauk SSSR 161, 1378, 1965; COD 1524738). The relaxed volume is 0.2% smaller."], "notes_on_the_results": {"notes": ["Relaxed ZrCr₂: space group Fd-3m, 6 atoms in the primitive cell, 15.61 Å³ per atom, 6.92 g/cm³", "Neighbours: Zr has 12 Cr at 2.99 Å and 4 Zr at 3.12 Å. Cr has 6 Cr at 2.55 Å and 6 Zr at 2.99 Å [icosahedron].", "Formation energy: −0.042 eV per atom, from hcp Zr (space group P6_3/mmc) and antiferromagnetic bcc Cr (space group Im-3m).", "Magnetism: no moments. No lower state came from starting with parallel or opposed spins.", "Band gap (BLYP): none, so it is a metal. The density of states at the Fermi level, averaged over about 0.1 eV, is 0.66 per eV per atom."]}, "run_times": {"this_calculation": ["BLYP single point, 18 runs: from 5 s (6 atoms, 5×5×5 k-mesh, spin-polarised) to 79 s (12 atoms, 216 k-points, spin-polarised, light settings) on 4 vCPUs (Intel Xeon), summing to 6.9 min.", "BLYP relaxation (6 atoms, 432 k-points, 4 steps): 6 s on 4 vCPUs (Intel Xeon).", "BLYP single point with band energies (6 atoms, 8×8×8 k-mesh, bands at 96 k-points): 7 s on 4 vCPUs (Intel Xeon).", "Together these used 28 vCPU-minutes."]}}